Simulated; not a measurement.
{"formula": "Mg2IrCu", "space_group": "Fm-3m", "property": "Mössbauer parameters", "of": {"nucleus": "193Ir"}, "method": {"name": "r²SCAN", "program": "dft", "known_error": "In our tests its isomer shifts missed 7 measured ones by 0.12 mm/s on average, of a range of 2.5, but none was in an alloy."}, "notes": ["The parameters are for atoms at rest. They are calculated with harder PAW data than usual. Velocities are for the γ ray of 73 keV.", "The isomer shift is against Ir metal, from the density at the nucleus by a straight line that is fitted to the measured shifts of 7 sites. So few sites make the known error itself unsure, and five of them are complex ions, which we calculated in salts of our own choice.", "The values leave out spin–orbit coupling."], "structure": {"cell": {"a": 6.189}, "sites": [["Mg", "8c", 0.25, 0.25, 0.25], ["Ir", "4a", 0, 0, 0], ["Cu", "4b", 0.5, 0.5, 0.5]], "relaxed_in": "r²SCAN", "starting_structure": "a calculated one from the Alexandria database"}, "values": {"sites": {"Ir": {"isomer_shift_mm_per_s": 0.74, "quadrupole_splitting_mm_per_s": 0}}}, "ground_state": {"method": "r²SCAN", "program": "dft", "energy_above_hull_meV_per_atom": 34, "magnetic_order": "none"}, "notes_on_the_results": {"notes": ["By Löwdin's projections, Ir's d orbitals hold 8.78 electrons. These counts move charge from anions to cations, so they compare only between sites with like neighbours, and to about 0.03 electron."]}, "run_times": {"this_property": ["r²SCAN single point with electric field gradients, 2 runs (4 atoms, 800 eV cutoff): 26 s (19×19×19 k-mesh) and 46 s (26×26×26 k-mesh) on 4 vCPUs (AMD EPYC).", "r²SCAN single point (4 atoms, 15×15×15 k-mesh): 7 s on 4 vCPUs (AMD EPYC).", "Together these used 5.3 vCPU-minutes."]}}